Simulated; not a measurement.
{"formula": "FeBr2F2", "space_group": "Cmmm", "property": "electric field gradients and quadrupole couplings", "method": {"name": "r²SCAN+U+rVV10 (U = 2.5 eV on Fe)", "program": "dft", "known_error": "In our tests on 74 crystals, none a known magnet or with a U, 83 quadrupole couplings lay typically 10% from the measured ones, but small ones can be far off, and in four salts with nearly degenerate d orbitals Fe's Mössbauer splittings were mostly 1.6 to 3 times too large."}, "notes": ["The gradients are for atoms at rest. Vzz is the tensor's principal value of largest size. A coupling is the size of eQVzz/h, for the isotope's tabulated quadrupole moment Q (Stone, IAEA, INDC(NDS)-0833, 2021).", "The gradients are those of the magnetic state, whose order, uneven filling of the orbitals or slight distortion can give a site a gradient or an asymmetry that the structure's symmetry forbids. Where it makes a site's atoms differ, the largest is given. An NQR line leaves out the hyperfine field of that order, which would split it.", "The remaining notes are on the crystal's structure and ground state.", "r²SCAN+U+rVV10 can choose the wrong magnetic order, or give one to a crystal that really has none."], "caution": "Some of these results are doubtful; see the notes after them.", "structure": {"cell": {"a": 7.756, "b": 8.761, "c": 2.936}, "sites": [["Fe", "2a", 0, 0, 0], ["Br", "4i", 0, 0.2909, 0], ["F", "4h", 0.1644, 0, 0.5]], "relaxed_in": "r²SCAN+U+rVV10 (U = 2.5 eV on Fe)", "starting_structure": "a calculated one, made by putting other elements into a structure from the Materials Project or the Crystallography Open Database and relaxing it with the learned potential PET-OMat"}, "values": {"sites": {"Fe": {"Vzz_1e21_V_per_m2": -2.91, "asymmetry": 0.06}, "Br": {"Vzz_1e21_V_per_m2": 45.1, "asymmetry": 0.89, "Vzz_axis": "along c", "isotope": "79Br", "quadrupole_coupling_size_MHz": 337, "highest_NQR_line_MHz": 190}, "F": {"Vzz_1e21_V_per_m2": -7.05, "asymmetry": 0.57}}}, "ground_state": {"method": "r²SCAN+U+rVV10", "program": "dft", "energy_above_hull_meV_per_atom": 140, "magnetic_order": "antiferromagnetic"}, "notes_on_the_results": {"notes": ["By Löwdin's projections, Br's p orbital along the axis of Vzz holds 1.47 electrons, and the two across it 1.87 each on average. These counts move charge from anions to cations, so they compare only between sites with like neighbours, and to about 0.03 electron. In our tests such counts followed large changes of a gradient, but not always those of about 10%.", "At Fe and F, a coarser mesh of k-points may change the gradient by up to a quarter, or by 0.04 × 10²¹ V/m² where it is small.", "Where the asymmetry is near 1, Vzz's sign and axis say little.", "The remaining notes are on the crystal's structure and ground state.", "The electrons with a U may settle in several states, and this is the lowest that a search found in this cell.", "The crystal comes out as a metal with its U, which suits insulators: a U favours moments, and an order of charges or orbitals that would open a gap can be missed."]}, "run_times": {"this_property": ["r²SCAN+U+rVV10 single point with electric field gradients, 2 runs (10 atoms, spin-polarised): 63 s (896 k-points) and 2.2 min (2,016 k-points) on 16 vCPUs (AMD EPYC).", "r²SCAN+U+rVV10 single point (10 atoms, 576 k-points, spin-polarised): 49 s on 16 vCPUs (AMD EPYC).", "Together these used 65 vCPU-minutes."]}}